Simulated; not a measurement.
{"formula": "TaMnAl", "space_group": "Imma", "property": "electric field gradients and quadrupole couplings", "method": {"name": "r²SCAN", "program": "dft", "known_error": "In our tests on 74 crystals, none a known magnet or with a U, 83 quadrupole couplings lay typically 10% from the measured ones, but small ones can be far off, and in four salts with nearly degenerate d orbitals Fe's Mössbauer splittings were mostly 1.6 to 3 times too large."}, "notes": ["The gradients are for atoms at rest. Vzz is the tensor's principal value of largest size. A coupling is the size of eQVzz/h, for the isotope's tabulated quadrupole moment Q (Stone, IAEA, INDC(NDS)-0833, 2021).", "Spin–orbit coupling is left out, which can move the gradients at and beside Ta. In our tests it moved some heavy elements' by next to nothing, and Bi's in Bi₂Se₃ by over half.", "The gradients are those of the magnetic state, whose order, uneven filling of the orbitals or slight distortion can give a site a gradient or an asymmetry that the structure's symmetry forbids. Where it makes a site's atoms differ, the largest is given. An NQR line leaves out the hyperfine field of that order, which would split it.", "The remaining notes are on the crystal's structure and ground state.", "r²SCAN can give a metal moments that are too large, or that the real one lacks, and can choose the wrong order."], "caution": "Some of these results are doubtful; see the notes after them.", "values": {"sites": {"Ta": {"Vzz_1e21_V_per_m2": -2.26, "asymmetry": 0.21, "isotope": "181Ta", "quadrupole_coupling_size_MHz": 173, "highest_NQR_line_MHz": 37.0}, "Mn": {"Vzz_1e21_V_per_m2": 1.97, "asymmetry": 0.24, "isotope": "55Mn", "quadrupole_coupling_size_MHz": 15.7, "highest_NQR_line_MHz": 4.67}, "Al": {"Vzz_1e21_V_per_m2": -1.3, "asymmetry": 0.73, "Vzz_axis": "at 33° to its shortest bond (to Mn)", "isotope": "27Al", "quadrupole_coupling_size_MHz": 4.6, "highest_NQR_line_MHz": 1.27}}}, "structure": {"cell": {"a": 4.921, "b": 5.123, "c": 7.124}, "sites": [["Ta", "4e", 0, 0.25, 0.6307], ["Mn", "4c", 0.25, 0.25, 0.25], ["Al", "4a", 0, 0, 0]], "relaxed_in": "r²SCAN", "starting_structure": "a calculated one from the Alexandria database"}, "ground_state": {"method": "r²SCAN", "program": "dft", "energy_above_hull_meV_per_atom": 0, "magnetic_order": "antiferromagnetic"}, "notes_on_the_results": {"notes": ["By Löwdin's projections, Al's p orbital along the axis of Vzz holds 0.96 electrons, and the two across it 0.86 each on average. These counts move charge from anions to cations, so they compare only between sites with like neighbours, and to about 0.03 electron. In our tests an imbalance of under 0.2 electron followed the gradient poorly.", "At Ta and Mn, a coarser mesh of k-points may change the gradient by up to a quarter, or by 0.04 × 10²¹ V/m² where it is small."]}, "run_times": {"this_property": ["r²SCAN single point with electric field gradients, 2 runs (12 atoms, spin-polarised): 16 s (490 k-points) and 27 s (1,080 k-points) on 16 vCPUs (AMD EPYC).", "r²SCAN single point (12 atoms, 490 k-points, spin-polarised): 24 s on 16 vCPUs (AMD EPYC).", "Together these used 18 vCPU-minutes."]}}